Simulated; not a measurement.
{"formula": "YbPtGe", "space_group": "Pnma", "property": "relaxed structure and formation energy", "method": {"name": "r²SCAN", "program": "our DFT code", "known_error": "On alloys and other crystals with few anions or none in our tests, it missed measured formation enthalpies by 0.05 eV per atom and volumes by 1.5% on average. Its competing phases and elements may have used any of our builds. Put on one zero, their energies agreed within 0.13 meV per atom in nine of ten, but about one magnetic run in fifty ended in another state."}, "notes": ["A learned potential took the relaxation's first steps, and DFT finished it. No distortion of lower symmetry was looked for, except any that an order of spins or orbitals brings, so the crystal may be unstable against one.", "The hull is built from a list of measured and predicted phases of these elements, in the same method. Most of those were relaxed by a learned potential and then loosely by DFT, which in a few left the potential's cell as it was.", "In our tests the cohesive energies of 22 transition metals missed by 0.4 eV per atom on average, and a compound carries its elements' errors in proportion.", "The states at the Fermi level are averaged over about 0.1 eV.", "The formation energy is relative to fcc Yb, fcc Pt and diamond Ge.", "A real form can lie above another if it is made at high pressure or temperature. DFT can also misrank two forms, as r²SCAN puts rutile above anatase, and hcp Co above bcc.", "r²SCAN binds trivalent Yb too weakly, by about 0.6 eV for each Yb atom beyond its usual error, and divalent YbCl₂ by 0.4, in our tests against measurement. It also puts Yb's filled 4f levels too high, which narrows the gap of a compound of divalent Yb or closes it."], "values": {"formation_energy_eV_per_atom": -1.1, "energy_above_hull_meV_per_atom": 6, "cohesive_energy_eV_per_atom": 4.96, "band_gap_eV": 0.0, "states_at_fermi_level_per_eV_per_atom": 0.96, "unenhanced_sommerfeld_coefficient_mJ_per_K2_per_mol_of_atoms": 2.26, "density_g_per_cm3": 12.77, "volume_Å3_per_atom": 19.11, "magnetic_order": "none", "list_of_orders": [{"order": "spins opposed in all of the Yb–Yb pairs at 3.57 Å, half at 3.74 Å and all at 4.37 Å (0.3 μB on Yb)", "energy_meV_per_magnetic_atom": -2.1}, {"order": "spins opposed in half of the Yb–Yb pairs at 3.57 Å, half at 3.74 Å and all at 4.37 Å (0.3 μB on Yb)", "energy_meV_per_magnetic_atom": -1.5}, {"order": "spins opposed in none of the Yb–Yb pairs at 3.57 Å, half at 3.74 Å and all at 4.37 Å (0.3 μB on Yb)", "energy_meV_per_magnetic_atom": -1.1}, {"order": "parallel spins (0.3 μB on Yb)", "energy_meV_per_magnetic_atom": -0.7}, {"order": "no moments", "energy_meV_per_magnetic_atom": 0}], "formation_energy_with_spin_orbit_eV_per_atom": -1.112, "band_gap_with_spin_orbit_eV": 0.0, "states_at_fermi_level_with_spin_orbit_per_eV_per_atom": null, "dimensions_of_bonding": 3, "is_polar": false, "nearest_neighbours_Å": {"Pt–Ge": 2.54, "Yb–Pt": 2.98}, "neighbours": {"Yb": "6 Pt at 2.98 to 3.23 Å, 6 Ge at 3.02 to 3.19 Å and 2 Yb at 3.57 Å", "Pt": "4 Ge (2 at 2.54, 1 at 2.56 and 1 at 2.75 Å) and 6 Yb at 2.98 to 3.23 Å", "Ge": "4 Pt (2 at 2.54, 1 at 2.56 and 1 at 2.75 Å) and 6 Yb at 3.02 to 3.19 Å"}, "shortest_distances_of_other_pairs_Å": {"Ge–Ge": 3.66, "Pt–Pt": 3.82}, "lowest_mixture_of_other_formulas": [{"formula": "Yb3Pt2Ge3", "space_group": "Cmcm", "share_of_atoms": 0.667, "formation_energy_eV_per_atom": -1.038, "structure_is_by_analogy": true}, {"formula": "YbPt2Ge", "space_group": "Pnma", "share_of_atoms": 0.333, "formation_energy_eV_per_atom": -0.992, "structure_is_by_analogy": true}], "energy_above_that_mixture_meV_per_atom": -77}, "measured": ["The measured magnetic order is ferromagnetic, non-collinear, with a weak antiferromagnetic component, by neutron diffraction, on a powder, at low temperature (Tsujii et al., Journal of Physics Condensed Matter, 2015).", "The measured Curie temperature is 5.4 K, on a single crystal (Katoh et al., Journal of the Physical Society of Japan, 2009).", "The measured Sommerfeld coefficient is 209 mJ/K² per mole of formula units, in the ferromagnetic state, from the specific heat, on a single crystal (Katoh et al., Journal of the Physical Society of Japan, 2009).", "A real order can be non-collinear, or repeat over a longer distance than any of the few arrangements that are calculated.", "Measured: Sommerfeld coefficient 69.7 mJ/(K² mol of atoms) (in the ferromagnetic state, from the specific heat, on a single crystal)."], "structure": {"cell": {"a": 7.008, "b": 4.374, "c": 7.481}, "sites": [["Yb", "4c", 0.0051, 0.25, 0.2027], ["Pt", "4c", 0.2965, 0.25, 0.913], ["Ge", "4c", 0.1885, 0.25, 0.5859]], "relaxed_in": "r²SCAN", "before_relaxation": {"source": "a calculated one from the Materials Project", "space_group": "Pnma", "cell": {"a": 7.064, "b": 4.422, "c": 7.488}, "sites": [["Yb", "4c", 0.0094, 0.25, 0.2007], ["Pt", "4c", 0.2972, 0.25, 0.9079], ["Ge", "4c", 0.1837, 0.25, 0.5827]]}}, "notes_on_the_results": {"notes": ["The values with spin–orbit coupling rest on a further run, with no atom moved. All the others leave it out. In our tests on six compounds, our DFT code and VASP differed by 0.01 eV per atom on average in the coupling's effect on the formation energy. The states vary steeply with energy near the Fermi level, so their average can be far from the density at that level itself.", "The crystal lies 6 meV per atom above another structure of this formula, one built by analogy with a form of SmPtGe, in space group Pmmn. That structure has a formation energy of −1.106 eV per atom and 19.2 Å³ per atom, and is listed with 24 atoms in its primitive cell. On its own mesh of k-points, that structure's gap is zero in r²SCAN.", "The relaxed crystal is itself among the listed phases, one from the Materials Project, and the Materials Project or the COD lists a sample in its space group.", "This is the lowest state found from 15 collinear starts. The list's distances and energies, per Yb, are from rougher runs with fewer k-points, on the structure relaxed from parallel spins. With the full k-points, and relaxed only where that promised a gain, this state lies 0.3 meV per Yb below the state with weak moments. The list leaves out further states, from −0.7 up."]}, "run_times": {"relaxation_and_ground_state": ["Our DFT code, r²SCAN single point (12 atoms, 54 k-points, spin-polarised): 2.6 min on 4 vCPUs (AMD EPYC).", "Our DFT code, r²SCAN relaxation, 7 runs: from 16 s (12 atoms, 160 k-points, 6 steps) to 2.5 min (24 atoms, 192 k-points, spin-polarised, 4 steps) on 16 vCPUs (AMD EPYC), summing to 11 min.", "Our DFT code, r²SCAN single point, 10 runs (12 atoms): from 16 s (144 k-points, light settings) to 66 s (144 k-points, spin-polarised, light settings) on 4 vCPUs (AMD EPYC), summing to 5.4 min.", "Our DFT code, r²SCAN single point, 19 runs: from 14 s (12 atoms, 400 k-points) to 2.0 min (12 atoms, 384 k-points, spin-polarised) on 16 vCPUs (AMD EPYC), summing to 18 min.", "Our DFT code, r²SCAN single point with band energies (12 atoms, 192 k-points, bands at 198 k-points): 19 s on 16 vCPUs (AMD EPYC).", "Our DFT code, r²SCAN single point with density of states (12 atoms, 108 k-points, 864-point k-mesh for the density of states): 16 s on 16 vCPUs (AMD EPYC).", "Our DFT code, r²SCAN+SOC single point with density of states (12 atoms, 108 k-points, 864-point k-mesh for the density of states): 50 s on 16 vCPUs (AMD EPYC).", "Together these used 8.7 vCPU-hours."]}}